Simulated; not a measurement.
{"title": "On β-ZrF₄(100), one Zr atom takes 3 dmae in exchange for the surface's halide", "sort": "ligand exchange", "process": "A model of a step in thermal atomic layer etching. Materials and reagents are varied systematically, so this pair needn't be a known or workable etch.", "surface": "β-ZrF₄(100). The reacting atom is one of the top Zr atoms, chosen for its low coordination. It starts with 6 F as neighbours, of which 1 F is terminal.", "notation": "Each energy is that of its equation's right side less the left, so it's negative where energy is released. What isn't in square brackets is a gas. dmae is 2-dimethylaminoethoxide.", "series": [{"series": "On fluorides and fluorinated surfaces, a metal atom takes 3 dmae in exchange for the surface's halide", "what_changes": "the surface", "here": "β-ZrF₄(100)"}, {"series": "On β-ZrF₄(100), one Zr atom takes 3 of an anionic ligand in exchange for the surface's halide", "what_changes": "the ligand", "here": "dmae"}, {"series": "On β-ZrF₄(100), one Zr atom takes one dmae after another", "what_changes": "their number", "here": 3}], "method": {"slab": "The slab was cut from the crystal, at r²SCAN+rVV10's lattice, as a stoichiometric and nonpolar one whose ending the learned potential PET-MAD chose. Both its sides were relaxed in r²SCAN+rVV10 before its lowest atoms were held. For this record DFT relaxed all but the 54 held atoms of the slab's 160 (Zr₃₂F₁₂₈), in a periodic cell of 12.59 by 12.59 Å at 75° (1.54 nm²) that is 32.5 Å high.", "dft": "Plane-wave PAW DFT in our DFT code, with a cutoff of 570 eV (around which the plane waves fade out), the Γ point alone, Gaussian smearing of 0.02 eV and a dipole correction. Each gas is one molecule in a box, at the same cutoff. Structures were converged on r²SCAN+rVV10's own forces, to 0.03 eV/Å unless a doubt says otherwise, by our optimiser, in which a learned potential only chooses the next point. Each energy is then a single point with a search for lower electronic states, magnetic ones included. The values in HSE06-D3(BJ), rev-vdW-DF2, RPBE and ωB97M-V are such single points on r²SCAN+rVV10's structures, and not those methods' own minima or saddles. RPBE has no dispersion term, so can put a state that dispersion binds, as it does a large adsorbed molecule, far too high.", "search": "Each changed surface was searched with the potential PET-MAD-S 1.6, learned from r²SCAN without spin, with D3(BJ) added, in 480 to 624 relaxations from random starts, short hot dynamics, ligands placed anew and hops of anions. Only forms in which every ligand is whole and bonded to the reacting atom, and no other metal atom has moved by over 1.6 Å, were counted. Those counts include a deeper search, from new starts and with more moves of anions, for the surface with 2 dmae on its Zr atom and 2 F fewer, the surface with 3 dmae on its Zr atom and 3 F fewer and the surface without its Zr atom and 4 F. For the surface with 3 dmae on its Zr atom and 3 F fewer, DFT also relaxed a form that was found from another start, or on the matching slab of Hf. The vacancy was also searched without the limit on moves, which gained 0.1 eV at most. More starts were then made from these states' forms and their relatives' (with other ligands, or more or fewer, on this slab or a like one), and most were first relaxed and ranked with a second learned potential. Such a start led DFT to the given form of [the surface with 2 dmae on its Zr atom and 2 F fewer]. This record's counts and times leave out that ranking, and the starts that weren't kept. Molecules' shapes and spins were searched with the learned potential OrbMol-v2. DFT relaxed the lowest one or few of each, and its own lowest is given. A lower form may exist.", "crystal": "The bulk crystal is ZrF₄ in the space group C2/c, relaxed in r²SCAN+rVV10, with a 3×3×4 mesh of k-points."}, "known_errors": ["This sort missed our check against the temperatures at which chlorosilanes and TiCl₄ begin to etch fluoride powders, which tests only an order. Over 17 cases, the energy of an atom's whole removal from one flat face in r²SCAN+rVV10 put 28 of 38 like pairs (74%) in the measured order, where the mark was 75% and chance gives 50%. Those cases rest on seven slabs, and no other ligand or sort of surface was tested.", "A search with twice the effort and another seed led DFT to a form of one of the changed surfaces over 0.1 eV lower in 11 of 46 repeated cases (by up to 1.33 eV). Those repeats were made without any deeper search. On halides, slabs with 1.5 to 2.1 times the atoms changed 12 cases' energies by 0.076 eV on average (2.1% of their mean size), and by at most 0.22. VASP, on the same structures and where it found the same total moments, changed 26 cases' energies by 0.035 eV on average (1.3% of their mean size), and by at most 0.18. A finer k-mesh changed 24 cases' energies by 0.007 eV on average (0.2% of their mean size), and by at most 0.08.", "With two or more ligands on the atom, one search alone can miss a far lower form. ", "Molecules and crystals passed our check of the changes between like cases, against measured or tabulated enthalpies, which include the vibrations that these energies lack. r²SCAN+rVV10's mean errors, with their shares of the enthalpies' mean size, were 0.17 eV (5%) for 19 sublimations of halides, 0.10 eV (9%) for 13 gaseous dimers and adducts, 0.31 eV (33%) for 9 gas reactions that each exchange two to four F for Cl (half of it from InF₃ alone) and 0.33 eV (35%) for 4 reactions that form gaseous acetylacetonates. In the first two groups its values mostly lie above the enthalpies. On r²SCAN+rVV10's structures the four shares were 4, 8, 50 and 52% in HSE06-D3(BJ); 11, 10, 39 and 46% in rev-vdW-DF2; 43, 42, 41 and 53% in RPBE; 4, 5, 35 and 24% in ωB97M-V.", "Energies are electronic ones, extrapolated to no smearing, with no zero-point, thermal or entropy terms and no spin–orbit coupling. They hold for this slab and coverage, and the slab's size wasn't varied for this case.", "These are differences between minima. No barrier was calculated, nor any decomposition of the ligands, and each gas is the one written molecule, though some would condense or form larger ones."], "values": [{"quantity": "energy to take up the last ligand from its acid", "definition": "[the surface with 2 dmae on its Zr atom and 2 F fewer] + Hdmae → [the surface with 3 dmae on its Zr atom and 3 F fewer] + HF", "eV": {"r²SCAN+rVV10": 0.48, "HSE06-D3(BJ)": 0.47, "rev-vdW-DF2": 0.54, "ωB97M-V": 0.41}}, {"quantity": "energy for the atom to leave with its ligands", "definition": "[the surface with 3 dmae on its Zr atom and 3 F fewer] → [the surface without its Zr atom and 4 F] + ZrF(dmae)₃", "eV": {"r²SCAN+rVV10": 4.37, "HSE06-D3(BJ)": 4.02, "rev-vdW-DF2": 3.25, "RPBE": -0.44, "ωB97M-V": 4.49}, "agreement": "The 4 methods with dispersion agree on the sign, and span 1.24 eV, or 28% of r²SCAN+rVV10's value. RPBE, without dispersion, has the opposite sign to r²SCAN+rVV10."}, {"quantity": "energy for the atom to leave as its plain halide", "definition": "[the starting surface] → [the surface without its Zr atom and 4 F] + ZrF₄", "eV": {"r²SCAN+rVV10": 3.45, "HSE06-D3(BJ)": 3.1, "rev-vdW-DF2": 2.56, "RPBE": 0.65, "ωB97M-V": 3.49}, "agreement": "The 4 methods with dispersion agree on the sign, and span 0.93 eV, or 27% of r²SCAN+rVV10's value. RPBE, without dispersion, has the same sign as r²SCAN+rVV10."}, {"quantity": "energy of the whole removal from this site", "definition": "[the starting surface] + 3 Hdmae → [the surface without its Zr atom and 4 F] + ZrF(dmae)₃ + 3 HF", "eV": {"r²SCAN+rVV10": 3.49, "HSE06-D3(BJ)": 3.28, "rev-vdW-DF2": 2.8, "RPBE": 2.45, "ωB97M-V": 3.42}, "agreement": "The 4 methods with dispersion agree on the sign, and span 0.69 eV, or 20% of r²SCAN+rVV10's value. RPBE, without dispersion, has the same sign as r²SCAN+rVV10."}, {"quantity": "energy of the whole removal from the bulk crystal", "definition": "[one Zr atom's share of the bulk crystal] + 3 Hdmae → ZrF(dmae)₃ + 3 HF", "eV": {"r²SCAN+rVV10": 2.63, "HSE06-D3(BJ)": 2.47, "rev-vdW-DF2": 2.13, "RPBE": 2.17, "ωB97M-V": 2.54}, "agreement": "The 4 methods with dispersion agree on the sign, and span 0.50 eV, or 19% of r²SCAN+rVV10's value. RPBE, without dispersion, has the same sign as r²SCAN+rVV10."}], "notes": ["In the search for the surface with 3 dmae on its Zr atom and 3 F fewer, the learned potential met a form 0.16 eV below the given one, in which a ligand was no longer bonded to the reacting atom, and which DFT didn't calculate. That form was passed over, so the state may be metastable."], "states": {"about": "All of these are r²SCAN+rVV10's, unless a key names another method. An atom's number is its place in the cell, and a bonded neighbour is any atom within about 1.3 times the sum of the covalent radii. A slab's gap and edges are those of the whole thin slab at its k-points, surface states and underside included, so they aren't the material's own. Where a molecule has no bound empty level, its LUMO is a state of its box. The dipole is the whole cell's, and is positive where its positive end is on top. Numbers differ from state to state. Positions are those of the reacting atom, its ligands and their bonded neighbours, or of the atoms around a vacancy, with the vacuum along +z.", "each": [{"state": "the starting surface", "formula": "Zr₃₂F₁₂₈", "bonded_neighbours_Å": {"Zr25": "F143 1.87, F133 2.02, F110 2.03, F119 2.04, F124 2.05, F116 2.12"}, "bonds_that_tie_it_to_the_surface_Å": {"Zr25": [2.02, 2.03, 2.04, 2.05, 2.12]}, "bader_charges_e": {"Zr25": 2.88}, "gap_eV": {"r²SCAN+rVV10": 5.56, "HSE06-D3(BJ)": 7.06}, "band_edges_from_the_vacuum_eV": {"r²SCAN+rVV10": {"highest_filled": -10.82, "lowest_empty": -5.26}, "HSE06-D3(BJ)": {"highest_filled": -11.98, "lowest_empty": -4.92}}, "dipole_e_Å": 0.01, "positions_Å": "Zr25 15.18 11.83 17.91; F110 17.09 11.22 18.23; F116 15.98 12.85 16.23; F119 13.26 11.81 17.20; F124 15.23 10.32 16.52; F133 14.82 13.74 18.44; F143 14.66 11.03 19.52"}, {"state": "the surface with 2 dmae on its Zr atom and 2 F fewer", "formula": "Zr₃₂C₈H₂₀N₂O₂F₁₂₆", "other_starts_relaxed_by_dft_lie_higher_by_eV": [0.41, 0.45, 0.45, 0.67], "bonded_neighbours_Å": {"Zr25": "O175 1.91, O159 2.32, F133 1.94, F116 2.12, F119 2.12, F110 2.18, F124 2.19"}, "bonds_that_tie_it_to_the_surface_Å": {"Zr25": [2.12, 2.12, 2.18, 2.19]}, "ligands'_bonds_to_metal_atoms_Å": ["dmae: O159–Zr24 2.09, O159–Zr25 2.32, N162–Zr24 2.44", "dmae: O175–Zr25 1.91, N178–Zr21 2.43"], "rise_from_its_starting_place_Å": 0.07, "bader_charges_e": {"Zr25": 2.81, "O159": -1.21, "N162": -1.09, "O175": -1.2, "N178": -1.06, "sum over the ligands": -0.93}, "gap_eV": {"r²SCAN+rVV10": 3.84, "HSE06-D3(BJ)": 4.97}, "dipole_e_Å": 1.74}, {"state": "the surface with 3 dmae on its Zr atom and 3 F fewer", "formula": "Zr₃₂C₁₂H₃₀N₃O₃F₁₂₅", "other_starts_relaxed_by_dft_lie_higher_by_eV": [0.17, 0.52, 0.86, 0.87], "bonded_neighbours_Å": {"Zr25": "O190 1.92, O158 1.96, O174 2.37, F115 2.14, F118 2.15, F141 2.18, F123 2.23"}, "bonds_that_tie_it_to_the_surface_Å": {"Zr25": [2.14, 2.15, 2.18, 2.23]}, "ligands'_bonds_to_metal_atoms_Å": ["dmae: O158–Zr25 1.96", "dmae: O174–Zr24 2.07, O174–Zr25 2.37, N177–Zr24 2.47", "dmae: O190–Zr25 1.92, N193–Zr21 2.45"], "rise_from_its_starting_place_Å": 0.11, "bader_charges_e": {"Zr25": 2.76, "O158": -1.2, "N161": -1.03, "O174": -1.21, "N177": -1.09, "O190": -1.21, "N193": -1.06, "sum over the ligands": -1.54}, "gap_eV": {"r²SCAN+rVV10": 1.7, "HSE06-D3(BJ)": 2.76}, "band_edges_from_the_vacuum_eV": {"r²SCAN+rVV10": {"highest_filled": -4.88, "lowest_empty": -3.18}, "HSE06-D3(BJ)": {"highest_filled": -5.56, "lowest_empty": -2.8}}, "dipole_e_Å": 1.75, "positions_Å": "Zr21 18.63 9.65 17.96; Zr24 13.95 15.72 17.98; Zr25 15.16 11.95 18.02; F115 16.07 12.94 16.36; F118 13.25 11.75 17.04; F123 15.28 10.42 16.40; F141 17.07 10.92 18.10; O158 16.22 13.07 19.21; C159 17.54 13.54 19.32; C160 17.78 14.38 20.56; N161 17.79 13.59 21.79; C162 19.09 12.98 22.00; C163 17.44 14.40 22.94; H164 17.77 14.16 18.45; H165 18.23 12.69 19.33; H166 16.99 15.13 20.62; H167 18.73 14.93 20.43; H168 19.41 12.43 21.12; H169 19.05 12.29 22.85; H170 19.87 13.74 22.21; H171 16.44 14.82 22.81; H172 17.43 13.78 23.84; H173 18.14 15.23 23.11; O174 13.74 13.76 18.60; C175 13.37 13.49 19.98; C176 13.98 14.54 20.86; N177 13.54 15.88 20.40; C178 12.14 16.10 20.83; C179 14.36 16.94 21.02; H180 12.28 13.46 20.03; H181 13.73 12.50 20.27; H182 13.70 14.38 21.91; H183 15.06 14.48 20.77; H184 11.45 15.44 20.31; H185 11.85 17.13 20.61; H186 12.06 15.93 21.91; H187 14.06 17.91 20.62; H188 15.41 16.78 20.79; H189 14.21 16.94 22.11; O190 14.66 10.56 19.25; C191 14.77 9.36 19.94; C192 15.97 8.52 19.53; N193 17.36 8.99 19.94; C194 17.34 10.14 20.87; C195 18.03 7.88 20.65; H196 14.79 9.55 21.02; H197 13.89 8.74 19.74; H198 15.82 7.52 19.95; H199 15.96 8.40 18.44; H200 16.83 11.00 20.44; H201 18.37 10.41 21.09; H202 16.85 9.87 21.81; H203 19.09 8.12 20.78; H204 17.94 6.95 20.10; H205 17.57 7.74 21.64"}, {"state": "Hdmae", "formula": "C₄H₁₁NO", "bonded_neighbours_Å": {"H1": "O2 0.97"}, "bader_charges_e": {"H1": 0.57, "O2": -1.14, "N5": -1.05}}, {"state": "HF", "formula": "HF", "bonded_neighbours_Å": {"H1": "F2 0.92"}, "bader_charges_e": {"H1": 0.72, "F2": -0.72}}, {"state": "the surface without its Zr atom and 4 F", "formula": "Zr₃₁F₁₂₄", "other_starts_relaxed_by_dft_lie_higher_by_eV": [0.0, 0.06, 0.11, 0.2], "bonded_neighbours_Å": {"F121": "Zr27 1.91", "F129": "Zr24 1.89", "F109": "Zr21 1.89", "Zr24": "F139 1.89, F129 1.89, F114 2.02, F115 2.12, F140 2.15, F120 2.17", "Zr21": "F109 1.89, F137 1.89, F138 2.05, F110 2.08, F112 2.13, F124 2.15", "Zr23": "F144 1.86, F111 2.04, F113 2.07, F116 2.07, F132 2.08, F123 2.09", "Zr26": "F89 2.03, F69 2.04, F120 2.05, F91 2.05, F67 2.09, F131 2.10, F128 2.11", "F116": "Zr23 2.07, Zr7 2.21"}, "gap_eV": {"r²SCAN+rVV10": 5.34, "HSE06-D3(BJ)": 6.87}, "dipole_e_Å": -0.05, "positions_Å": "Zr21 18.72 9.60 18.00; Zr23 11.12 11.19 16.97; Zr24 13.94 15.61 17.89; Zr26 16.74 14.57 15.05; F109 17.22 10.01 19.06; F116 12.07 10.85 15.17; F121 15.20 10.43 16.27; F129 13.27 13.93 18.42"}, {"state": "ZrF(dmae)₃", "formula": "ZrC₁₂H₃₀N₃O₃F", "other_starts_relaxed_by_dft_lie_higher_by_eV": [0.02], "bonded_neighbours_Å": {"Zr1": "F2 1.97, O3 2.00, O19 2.03, O35 2.04, N22 2.57, N38 2.58, N6 2.62"}, "bader_charges_e": {"Zr1": 2.65, "F2": -0.75, "O3": -1.22, "N6": -1.06, "O19": -1.23, "N22": -1.07, "O35": -1.23, "N38": -1.07}, "homo_lumo_gap_eV": {"r²SCAN+rVV10": 5.2, "HSE06-D3(BJ)": 5.87}, "positions_Å": "Zr1 10.08 9.34 9.35; F2 10.15 7.41 8.92; O3 8.79 10.00 7.97; C4 8.75 11.21 7.27; C5 9.97 12.05 7.65; N6 10.20 11.95 9.09; C7 9.14 12.60 9.85; C8 11.48 12.55 9.44; H9 8.76 11.03 6.19; H10 7.82 11.74 7.49; H11 10.85 11.65 7.16; H12 9.83 13.10 7.34; H13 8.18 12.13 9.64; H14 9.35 12.50 10.91; H15 9.06 13.67 9.59; H16 12.27 12.04 8.90; H17 11.50 13.62 9.20; H18 11.65 12.43 10.52; O19 11.82 9.73 8.37; C20 13.08 9.15 8.56; C21 13.00 8.06 9.62; N22 12.10 8.52 10.70; C23 12.71 9.60 11.47; C24 11.77 7.41 11.60; H25 13.45 8.71 7.63; H26 13.81 9.93 8.85; H27 12.54 7.17 9.20; H28 13.99 7.81 10.01; H29 12.96 10.43 10.81; H30 11.99 9.96 12.21; H31 13.63 9.27 11.98; H32 11.28 6.62 11.03; H33 12.67 7.00 12.08; H34 11.10 7.77 12.37; O35 9.67 9.95 11.24; C36 8.45 9.92 11.92; C37 7.35 9.42 10.99; N38 7.87 8.32 10.18; C39 8.13 7.14 11.01; C40 6.93 7.96 9.11; H41 8.17 10.92 12.29; H42 8.52 9.27 12.80; H43 7.07 10.22 10.29; H44 6.45 9.13 11.55; H45 8.85 7.37 11.78; H46 8.54 6.35 10.38; H47 7.20 6.78 11.48; H48 5.99 7.57 9.52; H49 6.74 8.83 8.49; H50 7.39 7.19 8.49"}, {"state": "ZrF₄", "formula": "ZrF₄", "bonded_neighbours_Å": {"Zr1": "F5 1.90, F3 1.90, F2 1.90, F4 1.90"}, "bader_charges_e": {"Zr1": 2.75, "F5": -0.69}}]}, "run_times": ["r²SCAN+rVV10 relaxation in our DFT code, with the learned potential PET-MAD choosing the steps, 21 runs (155 to 205 atoms): 52 to 480 s each on 16 vCPUs (AMD EPYC, AMD EPYC 9755, Intel Xeon).", "r²SCAN+rVV10 single point in our DFT code, with a search for lower electronic states, 21 runs (155 to 205 atoms): 105 to 694 s each on 16 vCPUs (AMD EPYC, AMD EPYC 9755, Intel Xeon).", "search for low forms with the learned potential PET-MAD and D3(BJ), 7 runs (155 to 205 atoms): 2,225 to 10,119 s each on 16 vCPUs (AMD EPYC, Intel Xeon).", "search for low forms with the learned potential PET-MAD and D3(BJ), 3 runs (155 to 160 atoms): 2,904 to 3,748 s each on 32 vCPUs (AMD EPYC).", "rev-vdW-DF2 single point in our DFT code, with a search for lower electronic states, 5 runs (155 to 205 atoms): 51 to 168 s each on 16 vCPUs (AMD EPYC, AMD EPYC 9755, Intel Xeon).", "RPBE single point in our DFT code, with a search for lower electronic states, 5 runs (155 to 205 atoms): 42 to 146 s each on 16 vCPUs (AMD EPYC, AMD EPYC 9755, Intel Xeon 6975P-C).", "HSE06-D3(BJ) single point in our DFT code, with a search for lower electronic states, 2 runs (155 to 160 atoms): 21 to 23 s each on one H200.", "ωB97M-V single point in our DFT code, with a search for lower electronic states (160 atoms): 59 s on one H200.", "HSE06-D3(BJ) single point in our DFT code, with a search for lower electronic states, 3 runs (155 to 205 atoms): 22 to 40 s each on one H100.", "ωB97M-V single point in our DFT code, with a search for lower electronic states, 4 runs (155 to 205 atoms): 62 to 81 s each on one H100.", "search for a molecule's low forms with the learned potential OrbMol-v2, 4 runs (2 to 50 atoms): 13 to 223 s each on 8 vCPUs (AMD EPYC, Intel Xeon).", "r²SCAN+rVV10 relaxation of a molecule in our DFT code, with the learned potential OrbMol-v2 choosing the steps, 5 runs (2 to 50 atoms): 12 to 161 s each on 16 vCPUs (AMD EPYC, Intel Xeon).", "r²SCAN+rVV10 single point of a molecule in our DFT code, with a search for lower electronic states, 3 runs (2 to 17 atoms): 32 to 51 s each on 8 vCPUs (AMD EPYC).", "rev-vdW-DF2 single point of a molecule in our DFT code, with a search for lower electronic states, 3 runs (2 to 17 atoms): 18 to 31 s each on 8 vCPUs (AMD EPYC).", "RPBE single point of a molecule in our DFT code, with a search for lower electronic states, 3 runs (2 to 17 atoms): 9 to 18 s each on 8 vCPUs (AMD EPYC).", "HSE06-D3(BJ) single point of a molecule in our DFT code, with a search for lower electronic states, 2 runs (5 to 17 atoms): 12 to 17 s each on one H200.", "ωB97M-V single point of a molecule in our DFT code, with a search for lower electronic states, 2 runs (5 to 17 atoms): 14 to 19 s each on one H200.", "HSE06-D3(BJ) single point of a molecule in our DFT code, with a search for lower electronic states (2 atoms): 19 s on 8 vCPUs (AMD EPYC).", "ωB97M-V single point of a molecule in our DFT code, with a search for lower electronic states (2 atoms): 66 s on 8 vCPUs (AMD EPYC).", "r²SCAN+rVV10 single point of a molecule in our DFT code, with a search for lower electronic states, 2 runs (50 atoms): 187 to 321 s each on 16 vCPUs (Intel Xeon).", "rev-vdW-DF2 single point of a molecule in our DFT code, with a search for lower electronic states (50 atoms): 132 s on 16 vCPUs (Intel Xeon).", "RPBE single point of a molecule in our DFT code, with a search for lower electronic states (50 atoms): 32 s on 16 vCPUs (AMD EPYC).", "HSE06-D3(BJ) single point of a molecule in our DFT code, with a search for lower electronic states (50 atoms): 453 s on 16 vCPUs (AMD EPYC).", "a run of our DFT code that needed more memory (50 atoms): 292 s on 16 vCPUs (Intel Xeon).", "ωB97M-V single point of a molecule in our DFT code, with a search for lower electronic states (50 atoms): 449 s on 32 vCPUs (Intel Xeon).", "r²SCAN+rVV10 single point of the bulk crystal in our DFT code, with a search for lower electronic states (30 atoms): 18 s on 16 vCPUs (AMD EPYC).", "rev-vdW-DF2 single point of the bulk crystal in our DFT code, with a search for lower electronic states (30 atoms): 11 s on 16 vCPUs (AMD EPYC).", "RPBE single point of the bulk crystal in our DFT code, with a search for lower electronic states (30 atoms): 10 s on 16 vCPUs (AMD EPYC).", "HSE06-D3(BJ) single point of the bulk crystal in our DFT code, with a search for lower electronic states (30 atoms): 23 s on one H200.", "ωB97M-V single point of the bulk crystal in our DFT code, with a search for lower electronic states (30 atoms): 36 s on one H200."]}